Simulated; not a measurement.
{"formula": "Mn7B3", "space_group": "P6_3mc", "property": "relaxed structure and formation energy", "method": {"name": "r²SCAN", "program": "dft", "known_error": "On magnetic metals in our tests, it missed measured formation enthalpies by 0.08 eV per atom and volumes by 2% on average. Its competing phases and elements may have used any of our builds. Put on one zero, their energies agreed within 0.13 meV per atom in nine of ten, but about one magnetic run in fifty ended in another state."}, "notes": ["A learned potential took the relaxation's first steps, and DFT finished it. No distortion of lower symmetry was looked for, except any that an order of spins or orbitals brings, so the crystal may be unstable against one.", "The hull is built from a list of measured and predicted phases of these elements, in the same method. Most of those were relaxed by a learned potential and then loosely by DFT, which in a few left the potential's cell as it was.", "In our tests the cohesive energies of 22 transition metals missed by 0.4 eV per atom on average, and a compound carries its elements' errors in proportion.", "The states at the Fermi level are averaged over about 0.1 eV.", "A label such as Mn1 counts that element's sites, in the structure's order.", "The formation energy is relative to antiferromagnetic δ-Mn (lower in r²SCAN than its usual form) and α-rhombohedral B.", "Our list of phases has no other structure of this formula, so none was compared.", "r²SCAN can give a metal moments that are too large, or that the real one lacks, and can choose the wrong order."], "caution": "Some of these results are doubtful; see the notes after them.", "values": {"formation_energy_eV_per_atom": -0.176, "energy_above_hull_meV_per_atom": 105, "cohesive_energy_eV_per_atom": 4.29, "band_gap_eV": 0.0, "states_at_fermi_level_per_eV_per_atom": 0.52, "unenhanced_sommerfeld_coefficient_mJ_per_K2_per_mol_of_atoms": 1.24, "density_g_per_cm3": 6.62, "volume_Å3_per_atom": 10.46, "magnetic_order": "ferrimagnetic", "kind_of_order_is_decided_in_this_method": true, "net_moment_μB_per_formula_unit": 7.29, "dimensions_of_bonding": 3, "is_polar": true, "nearest_neighbours_Å": {"Mn–B": 2.1}, "neighbours": {"Mn1": "3 B at 2.18 Å and 12 Mn (3 at 2.65, 6 at 2.74 and 3 at 2.80 Å)", "Mn2": "4 B (2 at 2.10, 1 at 2.16 and 1 at 2.48 Å) and 11 Mn at 2.58 to 2.87 Å", "Mn3": "4 B (2 at 2.14 and 2 at 2.59 Å, the nearest two 102° apart) and 11 Mn at 2.45 to 2.82 Å", "B": "9 Mn (6 at 2.10 to 2.18 and 3 at 2.48 to 2.59 Å)"}, "lowest_mixture_of_other_formulas": [{"formula": "MnB", "space_group": "Pnma", "share_of_atoms": 0.6, "formation_energy_eV_per_atom": -0.468, "structure_is_from": "the Materials Project"}, {"formula": "Mn", "share_of_atoms": 0.4}], "energy_above_that_mixture_meV_per_atom": 105}, "structure": {"cell": {"a": 7.388, "c": 4.427}, "sites": [["Mn", "2b", "1/3", "2/3", 0], ["Mn", "6c", 0.1294, 0.8706, 0.2267], ["Mn", "6c", 0.4593, 0.5407, 0.4995], ["B", "6c", 0.1834, 0.8166, 0.7654]], "relaxed_in": "r²SCAN", "before_relaxation": {"source": "a guess, made by putting other elements into another crystal's structure, and relaxing or resizing it with learned potentials", "space_group": "P6_3mc", "cell": {"a": 7.315, "c": 4.501}, "sites": [["Mn", "2b", "1/3", "2/3", 0], ["Mn", "6c", 0.1286, 0.8714, 0.2128], ["Mn", "6c", 0.4602, 0.5398, 0.4873], ["B", "6c", 0.1897, 0.8103, 0.7615]]}}, "notes_on_the_results": {"notes": ["The relaxed crystal is itself among the listed phases, one built by analogy with a form of Tc₇B₃.", "In its magnetic order, a distortion shifts atoms by up to 0.06 Å, which is averaged out in the structure that is given."]}, "run_times": {"relaxation_and_ground_state": ["The learned potential PET-OMat, first guess at the structure, which DFT may not use (20 atoms): 9 s on 4 vCPUs (AMD EPYC).", "r²SCAN single point, 2 runs (20 atoms, spin-polarised): 2.6 min (96 k-points) and 5.0 min (324 k-points, light settings) on 16 vCPUs (AMD EPYC).", "r²SCAN relaxation, 11 runs (20 atoms, spin-polarised): from 25 s (225 k-points, 7 steps) to 4.0 min (225 k-points, 9 steps) on 16 vCPUs (AMD EPYC), summing to 19 min.", "r²SCAN single point (20 atoms, 324 k-points, light settings): 23 s on 4 vCPUs (AMD EPYC).", "r²SCAN single point, 93 runs (spin-polarised): from 9 s (20 atoms, 225 k-points, light settings) to 3.2 min (20 atoms, 324 k-points, light settings) on 16 vCPUs (AMD EPYC), summing to 76 min.", "r²SCAN single point with band energies (20 atoms, 528 k-points, bands at 142 k-points, spin-polarised): 65 s on 16 vCPUs (AMD EPYC).", "Together these used 28 vCPU-hours."]}}